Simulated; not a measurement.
{"formula": "Ce2PaO6", "space_group": "P-3m1", "property": "optical response and colour of a metal", "method": {"name": "r²SCAN", "program": "dft", "known_error": "In our tests on 21 metals, its reflectance near 633 nm missed the measured one by 4 percentage points in the median, but by 19 to 28 in copper, TiN and AuAl₂, and in an earlier test by 38 in VN."}, "notes": ["The spectrum is that of independent particles, without local fields or spin–orbit coupling. The free electrons' damping isn't calculated, but taken as 0.1 eV. The transitions between bands are smeared by 0.1 eV, and their lifetimes, which would smooth peaks and dips, are left out.", "A reflectance is a flat surface's at normal incidence, and the colour is that of its mirror reflection in daylight. They and ε are means over polarisations. The film is free-standing and has that mean ε, and the sunlight is AM1.5G. The sphere is far smaller than the wavelength, and a value for a range is a mean over photon energy.", "These are the figures of the magnetic order that is given, and can change much with that order. The plasma energy and colour can be far off if the moments are false. Correlation, which makes the electrons of a narrow f band heavier, is left out, so the real plasma energies are probably lower. r²SCAN misplaces the f levels of Ce and Pa, so the transitions from or to them are unreliable.", "The lowest plasmon is taken as the first energy at which ε₁ rises through zero with an ε₂ under 2, or under 5 if that zero is sharp. The strongest peak of energy loss can lie far higher.", "The remaining notes are on the crystal's structure and ground state.", "Few compounds of Pa have been made, so a missing competing phase is likelier than usual.", "r²SCAN leaves the 4f electron of trivalent Ce at the Fermi level, which can make an insulator a metal. A partly filled 4f shell has several states in r²SCAN, and a calculation can end in one that is up to 0.1 eV per atom above the lowest.", "Without a U, r²SCAN can turn an insulating oxide or halide with moments into a metal.", "r²SCAN can give a metal moments that are too large, or that the real one lacks, and can choose the wrong order."], "caution": "The crystal's structure or ground state is in some doubt; see the notes after the results.", "values": {"unscreened_plasma_energy_of_free_electrons_eV": 0.36, "least_unscreened_plasma_energy_over_polarisations_eV": 0.13, "polarisation_of_plasmon_and_onset": "across c", "lowest_plasmon_eV": 0.25, "interband_onset_eV": 3.36, "width_of_clear_window_above_plasmon_eV": 3.11, "reflectance_percent": {"450 nm": 19, "550 nm": 17, "633 nm": 17, "650 nm": 16}, "permittivity_at_633_nm": {"ε1": 5.6, "ε2": 0.21}, "interband_ε2": {"0.5 eV": 2.2, "0.75 eV": 0.71, "1 eV": 0.75, "1.25 eV": 0.31, "1.5 eV": 0.05, "2 eV": 0.21, "3 eV": 0.28, "5 eV": 4.7}, "colour_CIELAB": {"L*": 49, "a*": 0, "b*": -4, "C*": 4}, "sunlight_absorbed_by_an_opaque_piece_percent": 83, "daylight_through_a_10_nm_film_percent": 92, "width_of_hyperbolic_range_eV": 0.0, "absorption_of_a_small_sphere_in_water_um2_per_um3": {"400 to 700 nm": 0.43, "700 to 1350 nm": 0.62}, "mean_interband_ε2_from_800_to_2500_nm": 0.62}, "structure": {"cell": {"a": 3.883, "c": 9.441}, "sites": [["Ce", "2d", "1/3", "2/3", 0.336], ["Pa", "1a", 0, 0, 0], ["O", "2c", 0, 0, 0.2302], ["O", "2d", "1/3", "2/3", 0.0682], ["O", "2d", "1/3", "2/3", 0.5865]], "relaxed_in": "r²SCAN", "starting_structure": "a guess, made by putting other elements into another crystal's structure, and relaxing or resizing it with learned potentials"}, "ground_state": {"method": "r²SCAN", "program": "dft", "energy_above_hull_meV_per_atom": 0, "magnetic_order": "ferromagnetic", "kind_of_order_is_decided_in_this_method": false}, "notes_on_the_results": {"notes": ["The free electrons' plasma energy is 0.36 eV (0.4 across c and 0.1 along c). The plasmon is given for light polarised across c, where the crystal conducts best. With the transitions between bands, the lowest plasmon lies at 0.25 eV, where that polarisation's ε₁ rises through zero and ε₂, with the free electrons' part, is 1.7. By axis, the lowest plasmons are: 0.25 eV across c and 0.61 eV along c.", "Up to 8 eV, the mean ε₂ of the transitions between bands has local peaks of 0.29 at 1.8 eV and 5.8 at 4.5 eV. For light polarised across c, the ε₂ of the transitions between bands first reaches 1 at 3.36 eV. It stays under 1 from the plasmon up to 3.36 eV, which is a clear window of 3.11 eV.", "Between 0.5 and 5 eV, a small sphere of it in water absorbs with its most prominent peak at 0.54 eV, where its cross-section for each volume is 5.4 μm² per μm³ and ε is −2.0 + 3.2i for the polarisation that absorbs most. By 5 eV that cross-section has risen further, to 33. The sphere's plasmon needs ε₁ near −3.5 and a small ε₂.", "From 0.33 eV to 0.60 eV, ε₁ is negative for one polarisation and positive for another. But to count as hyperbolic it has to be larger in size than ε₂ in both, and no such range is 0.05 eV wide. Within that stretch it comes nearest at 0.52 eV, where ε is 4.6 + 0.89i across c and −2.7 + 3.9i along c.", "The remaining notes are on the crystal's structure and ground state.", "The magnetic order is undecided, since the lowest states are too close to rank with confidence."]}, "run_times": {"this_property": ["r²SCAN single point with independent-particle optics (9 atoms, 1,152 k-points, 75 empty bands, k·p interpolation between the k-points, spin-polarised): 7.7 min on 16 vCPUs (AMD EPYC)."]}}